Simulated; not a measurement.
{"material": "Cr(110) on VB(111) (CrB structure)", "family": "metal films on borides", "design": {"metal": "Cr(110)", "substrate": "VB(111)"}, "interface": "Cr(110) on VB(111) (CrB structure)", "metal_structure": "bcc", "model": "A clean film on a clean face, at 0 K. It is strained to a common cell with at least six of its atoms to a layer, and never to a smaller one or a multiple of that, even where the two lattices match, so it usually meets the face at many different sites. The work of adhesion is the work to part them, or twice the metal's surface energy if that is less. The contact angle follows from it by the Young–Dupré equation.", "method": "r²SCAN+rVV10 with PAW at 450 eV, in our DFT code. The learned potential PET-MAD searched for the face's reconstruction and the film's placing, and DFT relaxed the lowest that it found, with the ceramic's lower half held and the film's outer layers rigid. There is no dipole correction. Each material's crystal and surface energy, and an insulator's band edges, were calculated once beforehand, and aren't among this design's timed runs.", "check_against_measurements": {"summary": "The work of adhesion was compared with published wetting, mostly read at second hand (Samsonov 1973, Passerone 2006 and 2007, and others). Nearly all is of liquid drops, whose works were divided by 0.78, the median ratio of the liquids' measured tensions to the calculated surface energies. On 18 pairs, changes were 1.21 J/m² off, against 1.36 for predicting none. All 18 were calculated to wet fully, though 13 were measured at over 90°, perhaps on oxidised faces. Each value is then twice the metal's surface energy, whatever the substrate. With one disputed pair, Cu on TiB₂, the method is no better than predicting no change. The height is unchecked. Those pairs are all on TiB₂, ZrB₂ and HfB₂, so the other borides are unchecked, as are films of Sb, Bi and compounds.", "properties": {"work of adhesion": {"bar": "missed, with an error in a change of 1.21 J/m² where at most 0.45 was allowed, and 55% of signs right where 80% were needed", "least_change_taken_as_resolved": "1.3 J/m²"}}}, "warnings": ["This method makes chromium far too magnetic, with 2.4 to 2.8 μB inside test films and a lattice constant of 2.945 Å in our DFT code, and 2.7 μB and 2.950 Å for the crystal in VASP, against a measured 0.62 μB and 2.884 Å (as quoted by Harris-Lee et al. 2021, arXiv:2103.02532). Held nonmagnetic, in cells of other strains, its surface energy was a quarter higher, and its work to part about 0.1 J/m² higher on three oxides and 1.0 higher on one nitride. So its values needn't be real chromium's.", "The pair was screened for reactions by a potential with no spin, which can miss this metal's."], "work_of_adhesion_J_per_m2": 4.97, "work_to_part_J_per_m2": 4.97, "work_to_part_before_sides_relax_J_per_m2": 5.3, "work_to_part_by_PET_MAD_J_per_m2": 5.53, "given_back_as_sides_relax_J_per_m2": {"film": 0.16, "ceramic": 0.17}, "contact_angle_degrees": 54, "metal_surface_energy_J_per_m2": 3.13, "ceramic_surface_energy_mean_of_both_faces_J_per_m2": 3.82, "first_layer_above_highest_ceramic_atom_angstrom": 1.76, "first_layer_to_nearest_ceramic_atom": {"Cr–B": {"least_angstrom": 2.12, "mean_angstrom": 2.31, "film_atoms": 6, "film_atoms_near_the_least": 5, "near_means_within_angstrom": 0.35}, "Cr–V": {"least_angstrom": 2.34, "mean_angstrom": 2.58, "film_atoms": 6, "film_atoms_near_the_least": 3, "near_means_within_angstrom": 0.35}}, "in_the_top_angstrom_of_a_cell_of_the_bare_face": "2 B and 2 V", "area_angstrom2": 35.0, "film_principal_strains": [0.0188, -0.0675], "angle_as_laid_between_film_shortest_in_plane_bond_and_face_shortest_repeat_degrees": 52.7, "k_mesh": [5, 4, 1], "crystals": ["VB is indexed in Cmcm, with a = 3.025 Å, b = 7.993 Å, c = 2.954 Å, as DFT relaxed it. It started from the Crystallography Open Database's entry 2107291, which PET-MAD relaxed first."], "structure_relaxed_by_PET_MAD": {"cell_angstrom": [[-3.203, 4.091, 0.0], [-5.344, -4.091, 0.0], [0.0, 0.0, 27.649]], "elements": ["B", "B", "V", "V", "V", "V", "B", "B", "B", "B", "V", "V", "V", "V", "B", "B", "B", "B", "V", "V", "V", "V", "B", "B", "B", "B", "V", "V", "V", "V", "B", "B", "B", "B", "V", "V", "V", "V", "B", "B", "Cr", "Cr", "Cr", "Cr", "Cr", "Cr", "Cr", "Cr", "Cr", "Cr", "Cr", "Cr", "Cr", "Cr", "Cr", "Cr", "Cr", "Cr", "Cr", "Cr", "Cr", "Cr", "Cr", "Cr"], "positions_angstrom": [[-3.172, 3.619, 5.5], [-4.243, -0.472, 5.5], [-5.368, -2.404, 5.672], [-4.297, 1.686, 5.672], [-2.092, 0.062, 6.098], [-6.365, 0.062, 6.098], [-2.204, 2.276, 6.079], [-3.275, -1.814, 6.079], [-3.124, 1.46, 7.49], [-4.195, -2.63, 7.49], [-3.235, 3.667, 7.68], [-4.306, -0.424, 7.68], [-6.374, -2.068, 8.067], [-5.303, 2.022, 8.067], [-2.199, 0.146, 8.267], [-6.472, 0.146, 8.267], [-7.41, -0.676, 9.541], [-3.137, -0.676, 9.541], [-3.236, 1.535, 9.714], [-4.307, -2.555, 9.714], [-5.302, -0.106, 10.137], [-1.028, -0.11, 10.13], [-6.466, -1.992, 10.3], [-5.402, 2.099, 10.305], [-2.07, 1.282, 11.578], [-6.346, 1.282, 11.603], [-7.492, -0.61, 11.769], [-3.231, -0.595, 11.767], [-5.304, -2.244, 12.196], [-4.249, 1.85, 12.191], [-5.418, -0.037, 12.363], [-1.132, -0.032, 12.335], [-6.302, -0.897, 13.709], [-2.062, -0.822, 13.667], [-2.144, 1.35, 13.784], [-6.453, 1.358, 13.845], [-3.129, 3.721, 14.119], [-4.233, -0.218, 14.162], [-5.279, -2.215, 14.446], [-4.402, 1.956, 14.444], [-5.566, 1.006, 16.197], [-5.08, 3.657, 15.904], [-9.709, 2.51, 16.03], [-7.305, 2.925, 16.22], [-3.295, 1.672, 16.168], [-7.96, 0.469, 16.189], [-7.63, 1.682, 18.132], [-6.875, 4.394, 18.126], [-8.357, -1.027, 18.094], [-5.286, 2.361, 18.103], [-9.945, 1.0, 18.06], [-6.024, -0.366, 18.123], [-5.662, 1.002, 20.066], [-4.948, 3.729, 20.066], [-9.578, 2.365, 20.066], [-7.263, 3.047, 20.066], [-3.347, 1.684, 20.066], [-7.977, 0.32, 20.066], [-7.62, 1.684, 22.148], [-6.906, 4.41, 22.148], [-8.334, -1.044, 22.148], [-5.305, 2.365, 22.148], [-9.935, 1.002, 22.148], [-6.019, -0.362, 22.148]]}, "structure_relaxed_by_DFT": {"cell_angstrom": [[-3.203, 4.091, 0.0], [-5.344, -4.091, 0.0], [0.0, 0.0, 27.649]], "elements": ["B", "B", "V", "V", "V", "V", "B", "B", "B", "B", "V", "V", "V", "V", "B", "B", "B", "B", "V", "V", "V", "V", "B", "B", "B", "B", "V", "V", "V", "V", "B", "B", "B", "B", "V", "V", "V", "V", "B", "B", "Cr", "Cr", "Cr", "Cr", "Cr", "Cr", "Cr", "Cr", "Cr", "Cr", "Cr", "Cr", "Cr", "Cr", "Cr", "Cr", "Cr", "Cr", "Cr", "Cr", "Cr", "Cr", "Cr", "Cr"], "positions_angstrom": [[-3.172, 3.619, 5.5], [-4.243, -0.472, 5.5], [-5.368, -2.404, 5.672], [-4.297, 1.686, 5.672], [-2.092, 0.062, 6.098], [-6.365, 0.062, 6.098], [-2.204, 2.276, 6.079], [-3.275, -1.814, 6.079], [-3.124, 1.46, 7.49], [-4.195, -2.63, 7.49], [-3.235, 3.667, 7.68], [-4.306, -0.424, 7.68], [-6.374, -2.068, 8.067], [-5.303, 2.022, 8.067], [-2.199, 0.146, 8.267], [-6.472, 0.146, 8.267], [-7.41, -0.676, 9.541], [-3.137, -0.676, 9.541], [-3.236, 1.535, 9.714], [-4.307, -2.555, 9.714], [-5.299, -0.103, 10.128], [-1.027, -0.106, 10.12], [-6.47, -1.989, 10.298], [-5.402, 2.103, 10.302], [-2.068, 1.284, 11.574], [-6.341, 1.282, 11.591], [-7.496, -0.608, 11.763], [-3.234, -0.595, 11.76], [-5.302, -2.235, 12.173], [-4.241, 1.852, 12.174], [-5.419, -0.03, 12.345], [-1.14, -0.026, 12.32], [-6.287, -0.881, 13.719], [-2.048, -0.825, 13.672], [-2.142, 1.356, 13.78], [-6.449, 1.359, 13.809], [-3.107, 3.736, 14.073], [-4.201, -0.226, 14.134], [-5.264, -2.21, 14.421], [-4.38, 1.955, 14.412], [-5.587, 1.016, 16.234], [-5.025, 3.725, 16.0], [-9.692, 2.516, 16.078], [-7.269, 2.958, 16.29], [-3.308, 1.69, 16.219], [-7.989, 0.46, 16.239], [-7.626, 1.708, 18.312], [-6.886, 4.421, 18.287], [-8.346, -1.008, 18.259], [-5.285, 2.385, 18.278], [-9.944, 1.032, 18.244], [-6.022, -0.339, 18.283], [-5.66, 1.023, 20.374], [-4.946, 3.75, 20.374], [-9.576, 2.386, 20.374], [-7.261, 3.068, 20.374], [-3.345, 1.704, 20.374], [-7.975, 0.341, 20.374], [-7.618, 1.704, 22.457], [-6.904, 4.431, 22.457], [-8.332, -1.023, 22.457], [-5.303, 2.386, 22.457], [-9.933, 1.023, 22.457], [-6.017, -0.341, 22.457]]}, "run_times": ["search of a film's placings with PET-MAD (64 atoms): 49 s on 16 vCPUs (AMD EPYC).", "r²SCAN+rVV10 relaxation of a slab in our DFT code, 7 runs (24 to 64 atoms): 29 to 571 s each on 16 vCPUs (AMD EPYC, Intel Xeon)."]}